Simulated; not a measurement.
{"formula": "C10H18MgN12O6", "space_group": "P-1", "property": "Bader charges", "method": {"name": "r²SCAN+rVV10, with Bader's analysis of the density", "program": "our DFT code", "known_error": "In our tests on over 100 crystals, our DFT code's and VASP's mean charges of an element differed by 0.01 e in the median, and by about 0.3 e at most, in perchlorates, where our DFT code's match a calculation with all the electrons."}, "notes": ["Sites are numbered by element in the order of the structure's list, and are given only where an element's atoms differ by 0.05 e or more.", "A Bader charge is not an oxidation state: in a salt it's usually smaller, and in an alloy it also counts how the atoms share the space.", "Our own script averages the atoms' charges, and gives any maximum of the density on a bond between two like atoms of a non-metal or metalloid to those atoms.", "The remaining notes are on the crystal's structure and ground state.", "In a crystal of molecules, the gap in r²SCAN+rVV10 was typically 35 to 45% narrower than by G₀W₀ in our tests."], "values": {"mean_charges_e": {"Mg": 1.78, "C": 0.67, "O": -1.32, "N": -0.73, "H": 0.45}, "charges_of_unlike_sites_e": {"C1": 0.57, "C2": 0.61, "C3": 0.56, "C4": 0.59, "C5": 1.03, "N1": -1.29, "N2": -0.17, "N3": -0.73, "N4": -0.19, "N5": -1.29, "N6": -0.72, "H1": 0.63, "H2": 0.63, "H3": 0.11, "H4": 0.63, "H5": 0.63, "H6": 0.1, "H7": 0.63, "H8": 0.63, "H9": 0.11}, "mean_basin_volumes_Å3": {"Mg": 4.6, "C": 8.6, "O": 17.7, "N": 13.7, "H": 3.1}}, "structure": {"cell": {"a": 7.652, "b": 7.791, "c": 8.494, "alpha": 62.24, "beta": 68.99, "gamma": 78.17}, "sites": [["Mg", "1a", 0, 0, 0], ["C", "2i", 0.177, 0.6356, 0.492], ["C", "2i", 0.2583, 0.5931, 0.7405], ["C", "2i", 0.3423, 0.7281, 0.3722], ["C", "2i", 0.4205, 0.6955, 0.62], ["C", "2i", 0.4585, 0.2609, 0.3059], ["O", "2i", 0.0543, 0.9801, 0.7517], ["O", "2i", 0.1245, 0.7227, 0.1098], ["O", "2i", 0.2556, 0.1116, 0.9012], ["N", "2i", 0.1374, 0.564, 0.6767], ["N", "2i", 0.2319, 0.1722, 0.2784], ["N", "2i", 0.2847, 0.1961, 0.3994], ["N", "2i", 0.3676, 0.2199, 0.1188], ["N", "2i", 0.4643, 0.758, 0.4351], ["N", "2i", 0.4881, 0.723, 0.8686], ["H", "2i", 0.0343, 0.0704, 0.2746], ["H", "2i", 0.0503, 0.6069, 0.1711], ["H", "2i", 0.0772, 0.6211, 0.4361], ["H", "2i", 0.1364, 0.0663, 0.6302], ["H", "2i", 0.2509, 0.7018, 0.0334], ["H", "2i", 0.2281, 0.5329, 0.8904], ["H", "2i", 0.3075, 0.1569, 0.9652], ["H", "2i", 0.3412, 0.148, 0.7733], ["H", "2i", 0.3753, 0.7805, 0.2224]], "relaxed_in": "r²SCAN+rVV10", "starting_structure": "a measured one from the Crystallography Open Database"}, "ground_state": {"method": "r²SCAN+rVV10", "program": "our DFT code", "energy_above_hull_meV_per_atom": 205, "magnetic_order": "none"}, "notes_on_the_results": {"notes": ["The remaining notes are on the crystal's structure and ground state.", "Its volume ends 10% smaller than in the measured structure from which it began. The calculation leaves out thermal and zero-point expansion."]}, "run_times": {"this_property": ["Our DFT code, r²SCAN+rVV10 single point with Bader charges (47 atoms, 100 k-points): 53 s on 16 vCPUs (Intel Xeon)."]}}